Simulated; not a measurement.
{"formula": "Cs2PuO3", "space_group": "Cmc2_1", "property": "relaxed structure and formation energy", "method": {"name": "r²SCAN+U (U = 1 eV on Pu)", "program": "dft", "known_error": "On 18 oxides and halides of Np and Pu in our tests, each left out of the fit of its elements' energies, it missed measured formation enthalpies by 0.04 eV per atom on average, but, partly against estimated enthalpies, it put some halides 0.05 to 0.27 too low."}, "notes": ["A learned potential took the relaxation's first steps, and DFT finished it. No distortion of lower symmetry was looked for, except any that an order of spins or orbitals brings, so the crystal may be unstable against one.", "The values with spin–orbit coupling rest on a further run, with no atom moved and the spins started along c. All the others leave it out.", "The hull is built from a list of measured and predicted phases of these elements, in the same method. Most of those were relaxed by a learned potential and then loosely by DFT, which in a few left the potential's cell as it was.", "The energies of the metals with a U, and of O₂, F₂ and Cl₂, each have a shift that is fitted to measured formation enthalpies.", "The density takes Pu's mass number as 244.", "A label such as O1 counts that element's sites, in the structure's order.", "The formation energy is relative to bcc Cs, Pu's fitted energy and O₂'s fitted energy.", "Our list of phases has no other structure of this formula, so none was compared.", "The moments on plutonium are the spins alone, without the orbital moment, which opposes the spin and is usually as large or larger. The real moments on plutonium, and their order, may be quite different, or they may vanish.", "Plutonium has no stable isotope, so this crystal is radioactive.", "Its gap is called direct or indirect in the zone of the magnetic cell, which is twice as large as the crystal's primitive cell and folds its bands.", "The formation energy isn't corrected for spin–orbit coupling.", "In our tests on NpO₂ and PuO₂, the gap in r²SCAN+U was 0.9 to 1.4 eV too narrow (against the measured gaps in McCleskey et al., J. Appl. Phys. 113, 013515, 2013).", "r²SCAN+U can choose the wrong magnetic order, or give one to a crystal that really has none."], "caution": "Some of these results are doubtful; see the notes after them.", "structure": {"cell": {"a": 11.597, "b": 7.615, "c": 6.506}, "sites": [["Cs", "8b", 0.1639, 0.1384, 0], ["Pu", "4a", 0, 0.4169, 0.4633], ["O", "4a", 0, 0.1536, 0.4087], ["O", "8b", 0.1197, 0.4841, 0.7239]], "relaxed_in": "r²SCAN+U (U = 1 eV on Pu)", "before_relaxation": {"source": "a calculated one from the Alexandria database", "space_group": "Cmc2_1", "cell": {"a": 11.735, "b": 7.704, "c": 6.484}, "sites": [["Cs", "8b", 0.1621, 0.138, 0], ["Pu", "4a", 0, 0.4216, 0.4604], ["O", "4a", 0, 0.1601, 0.4062], ["O", "8b", 0.118, 0.4861, 0.7191]]}}, "values": {"formation_energy_eV_per_atom": -2.47, "energy_above_hull_meV_per_atom": 0, "band_gap_eV": 1.88, "gap_is_direct": true, "least_direct_gap_eV": 1.88, "density_g_per_cm3": 6.45, "volume_Å3_per_atom": 23.94, "magnetic_order": "antiferromagnetic", "kind_of_order_is_decided_in_this_method": true, "net_moment_μB_per_formula_unit": 0.0, "band_gap_with_spin_orbit_eV": 1.93, "dimensions_of_bonding": 3, "is_polar": true, "nearest_neighbours_Å": {"Pu–O": 2.04, "Cs–O": 2.98}, "neighbours": {"Cs": "6 O at 2.98 to 3.30 Å", "Pu": "5 O (1 at 2.04, 2 at 2.22 and 2 at 2.25 Å) [PuO₅ square pyramid]", "O1": "1 Pu at 2.04 Å and 4 Cs (2 at 2.98 and 2 at 3.27 Å)", "O2": "2 Pu at 2.22 and 2.25 Å (103° apart) and 4 Cs at 3.05 to 3.30 Å"}, "shortest_distances_of_other_pairs_Å": {"Pu–Pu": 3.49, "Cs–Cs": 3.8, "Cs–Pu": 3.89}, "lowest_mixture_of_other_formulas": [{"formula": "Cs6PuO6", "space_group": "R-3", "share_of_atoms": 0.417, "formation_energy_eV_per_atom": -1.933, "structure_is_by_analogy": true}, {"formula": "PuO2", "space_group": "Fm-3m", "share_of_atoms": 0.404, "formation_energy_eV_per_atom": -3.613, "structure_is_from": "the Materials Project"}, {"formula": "Cs11O3", "space_group": "P2_1/c", "share_of_atoms": 0.179, "formation_energy_eV_per_atom": -0.799, "structure_is_from": "the Materials Project"}], "energy_above_that_mixture_meV_per_atom": -62}, "notes_on_the_results": {"notes": ["Through its 5 O, Pu shares edges with 2 Pu. That count leaves out Cs.", "The relaxed crystal is itself among the listed phases, one built by analogy with a form of Cs₂CeO₃.", "An order of the f orbitals strains the crystal by up to 0.4% and shifts atoms by up to 0.03 Å, which is averaged out in the structure that is given. Before that averaging, Pu has 5 O at 2.04 to 2.28 Å.", "Occupations of the f shells' natural orbitals, out of 1 for each spin, with U = 1 eV on Pu: Pu, majority 0.99 × 2, 0.98, 0.96, 0.16, 0.14, 0.09 and minority 0.13, 0.11, 0.07 × 2, 0.06, 0.05, 0.01. These 5f orbitals are found without spin–orbit coupling, which would mix them, so the real states are combinations of them.", "The electrons with a U may settle in several states, and this is the lowest that a search found in this cell. The orbitals with a U have less symmetry than the starting structure, and the atoms were free to follow."]}, "run_times": {"relaxation_and_ground_state": ["The learned potential PET-OMat, first guess at the structure, which DFT may not use (12 atoms): 6 s on 4 vCPUs (AMD EPYC).", "r²SCAN+U single point, 18 runs (spin-polarised): from 45 s (12 atoms, 24 k-points, light settings) to 5.4 min (12 atoms, 36 k-points) on 4 vCPUs (Intel Xeon), summing to 31 min.", "r²SCAN+U single point, 5 runs (24 atoms, spin-polarised): from 16 s (12 k-points, light settings) to 2.6 min (72 k-points) on 16 vCPUs, summing to 4.6 min.", "r²SCAN+U search for the lowest filling of the orbitals, 3 runs (spin-polarised, light settings): from 49 s (12 atoms, 12 k-points) to 6.2 min (12 atoms, 3×3×3 k-mesh) on 4 vCPUs (Intel Xeon), summing to 8.8 min.", "r²SCAN+U relaxation, 6 runs (spin-polarised): from 2.5 min (12 atoms, 144 k-points, 2 steps) to 10 min (24 atoms, 72 k-points, 6 steps) on 16 vCPUs (Intel Xeon), summing to 27 min.", "r²SCAN+U single point with band energies, 3 runs (24 atoms, spin-polarised): from 54 s (12 k-points, bands at 12 k-points) to 4.8 min (72 k-points, bands at 59 k-points) on 16 vCPUs (Intel Xeon), summing to 10 min.", "r²SCAN+U+SOC single point with band energies (24 atoms, 12 k-points, bands at 12 k-points): 7.3 min on 16 vCPUs (Intel Xeon).", "Together these used 16 vCPU-hours."]}}